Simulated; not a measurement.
{"formula": "BaSrAs2", "space_group": "P-62m", "property": "infrared spectrum", "method": {"name": "r²SCAN+rVV10, from the harmonic vibrations at Γ and the Born charges, with the response to a field in r²SCAN", "program": "dft", "known_error": "In our tests of r²SCAN on 200 measured infrared and Raman lines of 41 crystals, half of the frequencies were within 1.6% and nine in ten within 7%, soft ones worst, but no intensity was compared with a measurement."}, "notes": ["By symmetry, the optical modes are 4A1′ + 5E″, seen in Raman spectra alone; 3A2″, seen in infrared spectra alone; 6E′, seen in both Raman and infrared spectra; and A1″ + 3A2′, seen in neither.", "Only a few kinds of bond are examined in naming a mode's motion, so it may also stretch others.", "The lines are at their harmonic, transverse frequencies. Stability away from Γ wasn't calculated. Intensities are areas, averaged over directions and for a mole of the formula as it's written. A relative one has the largest as 100, and is null where symmetry forbids the line. Brackets give the direction of the field that is absorbed. Only the main shares of the kinetic energy are given."], "caution": "Some of these results are doubtful; see the notes after them.", "values": {"infrared_active_lines": 9, "strongest_line_cm-1": 112, "its_intensity_km_per_mol": 209, "total_intensity_km_per_mol": 626, "highest_polar_longitudinal_frequency_cm-1": 183, "lines": [{"frequency_cm-1": 77, "symmetry": "E″", "relative_intensity": null, "raman_active": true, "kinetic_energy": "Ba 79%, As 21%"}, {"frequency_cm-1": 87, "symmetry": "E′ (⊥ c)", "relative_intensity": 2, "raman_active": true, "kinetic_energy": "Ba 80%, As 20%"}, {"frequency_cm-1": 87, "symmetry": "A2′", "relative_intensity": null, "raman_active": false, "kinetic_energy": "Ba 77%, Sr 20%"}, {"frequency_cm-1": 87, "symmetry": "A1′", "relative_intensity": null, "raman_active": true, "kinetic_energy": "Ba 74%, Sr 23%"}, {"frequency_cm-1": 88, "symmetry": "A2″ (∥ c)", "relative_intensity": 0, "raman_active": false, "kinetic_energy": "As 98%", "motion": "shifts As₂ groups"}, {"frequency_cm-1": 89, "symmetry": "E″", "relative_intensity": null, "raman_active": true, "kinetic_energy": "As 52%, Sr 46%"}, {"frequency_cm-1": 93, "symmetry": "A1″", "relative_intensity": null, "raman_active": false, "kinetic_energy": "As 100%", "motion": "shifts As₂ groups"}, {"frequency_cm-1": 98, "symmetry": "E′ (⊥ c)", "relative_intensity": 2, "raman_active": true, "kinetic_energy": "Sr 52%, Ba 28%, As 20%"}, {"frequency_cm-1": 101, "symmetry": "E′ (⊥ c)", "relative_intensity": 5, "raman_active": true, "kinetic_energy": "As 39%, Sr 39%, Ba 21%"}, {"frequency_cm-1": 103, "symmetry": "E″", "relative_intensity": null, "raman_active": true, "kinetic_energy": "As 89%", "motion": "turns As₂ groups"}, {"frequency_cm-1": 112, "symmetry": "A2″ (∥ c)", "relative_intensity": 100, "raman_active": false, "kinetic_energy": "As 57%, Ba 40%", "motion": "shifts As₂ groups"}, {"frequency_cm-1": 117, "symmetry": "E″", "relative_intensity": null, "raman_active": true, "kinetic_energy": "As 80%, Ba 19%", "motion": "turns As₂ groups"}, {"frequency_cm-1": 124, "symmetry": "E″", "relative_intensity": null, "raman_active": true, "kinetic_energy": "As 58%, Sr 42%", "motion": "turns As₂ groups"}, {"frequency_cm-1": 133, "symmetry": "A2″ (∥ c)", "relative_intensity": 10, "raman_active": false, "kinetic_energy": "Sr 73%, Ba 22%"}, {"frequency_cm-1": 134, "symmetry": "A1′", "relative_intensity": null, "raman_active": true, "kinetic_energy": "Sr 74%, Ba 25%"}, {"frequency_cm-1": 134, "symmetry": "A2′", "relative_intensity": null, "raman_active": false, "kinetic_energy": "Sr 79%, Ba 21%"}, {"frequency_cm-1": 137, "symmetry": "E′ (⊥ c)", "relative_intensity": 6, "raman_active": true, "kinetic_energy": "As 72%, Ba 27%", "motion": "shifts As₂ groups"}, {"frequency_cm-1": 143, "symmetry": "E′ (⊥ c)", "relative_intensity": 85, "raman_active": true, "kinetic_energy": "As 60%, Sr 35%", "motion": "shifts As₂ groups"}, {"frequency_cm-1": 152, "symmetry": "E′ (⊥ c)", "relative_intensity": 89, "raman_active": true, "kinetic_energy": "Sr 50%, As 49%"}, {"frequency_cm-1": 213, "symmetry": "A1′", "relative_intensity": null, "raman_active": true, "kinetic_energy": "As 97%", "motion": "stretches As–As"}, {"frequency_cm-1": 232, "symmetry": "A2′", "relative_intensity": null, "raman_active": false, "kinetic_energy": "As 97%", "motion": "stretches As–As"}, {"frequency_cm-1": 234, "symmetry": "A1′", "relative_intensity": null, "raman_active": true, "kinetic_energy": "As 99%", "motion": "stretches As–As"}]}, "structure": {"cell": {"a": 8.446, "c": 6.439}, "sites": [["Ba", "3f", 0.3595, 0, 0], ["Sr", "3g", 0.6901, 0, 0.5], ["As", "2e", 0, 0, 0.1976], ["As", "4h", "1/3", "2/3", 0.3052]], "relaxed_in": "r²SCAN+rVV10", "starting_structure": "a calculated one from the Open Quantum Materials Database"}, "ground_state": {"method": "r²SCAN+rVV10", "program": "dft", "energy_above_hull_meV_per_atom": 3, "magnetic_order": "none"}, "notes_on_the_results": {"notes": ["The second strongest line, at 152 cm⁻¹, is 89% as strong as the strongest, so a small error could make them change places.", "The Born charges, as means over directions and each element's atoms, are 2.33 for Ba, 2.02 for Sr and −2.18 for As.", "The remaining notes are on the crystal's structure and ground state.", "At its size, the gap in r²SCAN+rVV10 is typically 20 to 40% too narrow, by our tests, and can be under half the real one."]}, "run_times": {"this_property": ["r²SCAN+rVV10 finite-difference Γ-point phonons with their ground state (12 atoms, 80 k-points): 79 s on 16 vCPUs (Intel Xeon).", "r²SCAN DFPT permittivity and Born charges with their ground state (12 atoms, 80 k-points, 252-point k-mesh for the density and further k-points of its own for the field's response): 90 s on 16 vCPUs (AMD EPYC).", "Together these used 45 vCPU-minutes."]}}